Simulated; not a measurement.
{"formula": "YPdPt2Ge2", "space_group": "P-3m1", "property": "orbital make-up of the electronic states", "method": {"name": "r²SCAN, with Löwdin's projections of the states", "program": "our DFT code", "known_error": "In our tests on 61 crystals, our DFT code and VASP agreed within 0.05 eV on a centre and 1 point on a share nine times in ten, but another choice of orbitals often changes a share by 10 to 60% of itself, and typically moves a centre by 0.1 eV, or by 0.3 for an early metal's d and 0.7 for a metal's p."}, "notes": ["Our DFT code projects the states on free atoms' orbitals, made orthogonal by Löwdin's method, and our own script averages over energy, so counts and shares are approximate.", "A shell's centre is the mean energy of the middle 80% of its filled states, over all its element's atoms, and its marks are the means around their 10% and 90% points. Its count includes its share of the bonds, so a formally empty shell has one too.", "Energies are from the Fermi level, and states are counted down to −12 eV, or −17 for Y 4d, Ge 4s and Ge 4p. A shell may have gaps between its marks, so its centre is a mean and needn't be a level. Weight in a distant band can pull a mark far out, and the centre too.", "Densities of states are of both spins, and are converged to about 5%, except beside narrow peaks and in dips. Those at the Fermi level are averaged over about 0.1 eV, so beside a steep edge they take in its tail.", "The rest of the states lies in shells that aren't named, such as most elements' outer s, or in no orbital, as between the atoms. Most metals' empty p shells aren't projected on, so their neighbours' counts and shares take in part of that weight.", "The d shell of Y is wide enough to take in part of the neighbours' states, so its weight in the filled states and at the Fermi level can be too high.", "These states are calculated without spin–orbit coupling, which would split Pt 5d."], "values": {"filled_shells": {"Y 4d": {"electrons_per_atom": 2.0, "centre_eV": -2.98, "lower_mark_eV": -7.7, "upper_mark_eV": -0.5}, "Pd 4d": {"electrons_per_atom": 9.3, "centre_eV": -3.4, "lower_mark_eV": -5.7, "upper_mark_eV": -1.8}, "Pt 5d": {"electrons_per_atom": 9.0, "centre_eV": -4.1, "lower_mark_eV": -6.0, "upper_mark_eV": -2.3}, "Ge 4s": {"electrons_per_atom": 1.4, "centre_eV": -9.65, "lower_mark_eV": -11.3, "upper_mark_eV": -3.2}, "Ge 4p": {"electrons_per_atom": 2.9, "centre_eV": -4.24, "lower_mark_eV": -6.8, "upper_mark_eV": -0.8}}, "states_at_the_fermi_level_per_eV_per_atom": 0.37, "mean_states_per_eV_per_atom_in_ranges_from_the_fermi_level": {"−1.5 to 0 eV": 0.39, "−0.3 to 0 eV": 0.34, "0 to 0.3 eV": 0.39, "0 to 1.5 eV": 0.43}, "shares_at_the_fermi_level_percent": {"Pt 5d": 28, "Ge 4p": 26, "Y 4d": 17, "Pd 4d": 16, "Ge 4s": 5, "the rest": 7}, "states_at_the_fermi_level_per_eV_per_atom_of_its_element": {"Y 4d": 0.36, "Pd 4d": 0.36, "Pt 5d": 0.31, "Ge 4s": 0.056, "Ge 4p": 0.29}}, "structure": {"cell": {"a": 4.277, "c": 6.694}, "sites": [["Y", "1a", 0, 0, 0], ["Pd", "1b", 0, 0, 0.5], ["Pt", "2d", "1/3", "2/3", 0.2887], ["Ge", "2d", "1/3", "2/3", 0.6975]], "relaxed_in": "r²SCAN", "starting_structure": "a calculated one from the Alexandria database"}, "ground_state": {"method": "r²SCAN", "program": "our DFT code", "energy_above_hull_meV_per_atom": 29, "magnetic_order": "none"}, "notes_on_the_results": {"notes": ["Within 1.5 eV of the Fermi level the density of states, per eV and atom and averaged over about 0.1 eV, is highest (0.52) at the lower end of that range. Within 1.5 eV of the Fermi level it is lowest (0.30) at +1.45 eV."]}, "run_times": {"this_property": ["Our DFT code, r²SCAN single point with density of states (6 atoms, 600 k-points, 3,240-point k-mesh for the density of states): 13 s on 16 vCPUs (AMD EPYC)."]}}